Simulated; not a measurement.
{"formula": "KMgTiBr6", "space_group": "Cc", "property": "effective masses", "method": {"name": "r²SCAN+U+rVV10 without spin–orbit coupling or phonons, as the bare bands' conductivity masses, averaged over each edge's carriers at 300 K", "program": "The DFT code and BoltzTraP2 26.3.1"}, "notes": ["A carrier's mass is the harmonic mean over directions.", "The distance to the next band is the least at one k-point, among the states within 0.1 eV of the edge.", "A density-of-states mass is that of one band with both spins which would hold as many carriers.", "The moments are held in their order, which a real crystal may have lost at 300 K. Another order, even of nearly the same energy, can halve or double a heavy mass.", "Values are capped at 50 mₑ. A heavier mass is only rough, and the interpolation's noise can make it far too light.", "These masses can depend strongly on the U, and with the same U two codes differed by a quarter in one of our tests. Real carriers in such a crystal may hop as small polarons, which are left out.", "Coordinates of k are in the reciprocal axes of the conventional cell.", "The remaining notes are on the crystal's structure and ground state.", "The crystal's structure is within 0.1 Å of space group P-31c.", "In our tests on five chlorides and bromides, the gap in r²SCAN with a U was up to 1.5 eV too narrow.", "r²SCAN+U+rVV10 can choose the wrong magnetic order, or give one to a crystal that really has none.", "A U can give moments to a compound with one d electron that really has none, as it does the metal SrVO₃, and VO₂, whose ions really pair.", "With a U, an order of the d orbitals can distort a crystal far more than it really does."], "caution": "Some of these results are doubtful; see the notes after them.", "values": {"electron_mass_mₑ": 16, "electron_masses_by_direction_mₑ": {"along b": 8.4, "at 11° from the normal to the bc plane": 19, "at 11° from c": "over 50"}, "electron_density_of_states_mass_mₑ": 7.4, "effective_density_of_conduction_states_at_300_K_per_cm3": 5e+20, "conduction_bottom_at": "zone-boundary point k = (0, 1, 0)", "distance_to_the_next_conduction_band_of_its_spin_eV": 0.0, "distance_to_the_conduction_bottom_of_the_other_spin_eV": 0.69, "hole_mass_mₑ": 10, "hole_masses_by_direction_mₑ": {"along b": 4.8, "along a": 15, "along c": "over 50"}, "hole_density_of_states_mass_mₑ": 7.4, "effective_density_of_valence_states_at_300_K_per_cm3": 5e+20, "valence_top_at": "zone-boundary point k = (0, 1, 0)", "distance_to_the_next_valence_band_of_its_spin_eV": 0.0, "distance_to_the_valence_top_of_the_other_spin_eV": 1.1}, "structure": {"cell": {"a": 6.811, "b": 11.814, "c": 13.973, "beta": 90.1}, "sites": [["K", "4a", 0, 0.0006, 0], ["Mg", "4a", 0.0048, 0.3351, 0.75], ["Ti", "4a", 0.0006, 0.3329, 0.25], ["Br", "4a", 0.1285, 0.4969, 0.1406], ["Br", "4a", 0.1813, 0.1861, 0.1433], ["Br", "4a", 0.1918, 0.183, 0.6426], ["Br", "4a", 0.3122, 0.3157, 0.3569], ["Br", "4a", 0.3192, 0.3129, 0.8594], ["Br", "4a", 0.3703, 0.005, 0.8571]], "relaxed_in": "r²SCAN+U+rVV10 (U = 1.4 eV on Ti)", "starting_structure": "a calculated one from the Alexandria database"}, "ground_state": {"method": "r²SCAN+U+rVV10", "program": "dft", "energy_above_hull_meV_per_atom": 21, "magnetic_order": "ferromagnetic", "kind_of_order_is_decided_in_this_method": false}, "notes_on_the_results": {"notes": ["Electrons, whose edge lies at the zone-boundary point k = (0, 1, 0): 8.40 mₑ along b, 19.0 at 11° from the normal to the bc plane and 70 at 11° from c, with a harmonic mean of 16.1. Their density-of-states mass, that of one band with both spins which would hold as many carriers as all their valleys do, is 7.39 mₑ. At the edge's own wavevector, the next band of its spin lies 0.04 eV higher. Among the states within 0.1 eV of the edge, that vertical distance falls to zero. The other spin's edge lies about 0.69 eV higher.", "Holes, whose edge lies at the zone-boundary point k = (0, 1, 0): 4.84 mₑ along b, 15.1 along a and 73 along c, with a harmonic mean of 10.5. Their density-of-states mass, that of one band with both spins which would hold as many carriers as all their valleys do, is 7.35 mₑ. At the edge's own wavevector, the next band of its spin lies 0.05 eV lower. Among the states within 0.1 eV of the edge, that vertical distance falls to zero. The other spin's edge lies about 1.10 eV lower.", "The remaining notes are on the crystal's structure and ground state.", "The crystal's relaxation began in space group P-31c with 18 atoms in the primitive cell, and didn't keep that symmetry.", "The magnetic order is undecided, since the lowest states are too close to rank with confidence."], "on_the_method": {"known_error": "We have no test on magnets or on bands as narrow as its electrons' and holes', whose masses depend strongly on the functional and the U, and whose real carriers often hop as small polarons."}}, "run_times": {"this_property": ["r²SCAN+U+rVV10 single point with band energies, 5 runs (18 atoms, 75 k-points, spin-polarised): from 31 s (bands at 23 k-points) to 3.9 min (bands at 320 k-points) on 16 vCPUs (Intel Xeon), summing to 12 min.", "BoltzTraP2, band interpolation and Boltzmann transport (18 atoms, 6 bands, 236 irreducible k-points): 3 s on 4 vCPUs (Intel Xeon).", "Together these used 3.2 vCPU-hours."]}}